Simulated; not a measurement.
{"formula": "MnVCl6", "space_group": "P1", "property": "orbital make-up of the electronic states", "method": {"name": "r²SCAN+U+rVV10 (U = 1.7 eV on Mn and 1 eV on V), with Löwdin's projections of the states", "program": "our DFT code", "known_error": "In our tests on eleven compounds of Cr to Ni, VASP's U, which acts on other orbitals than our DFT code's, gave the d states 1 to 9 points more of the valence edge, in one made the lowest empty state another band's, and moved the d states' centre up by up to 0.4 eV and the anion's p down by up to 0.6 in the five where those were compared, while another choice of orbitals often changes a share by 10 to 60% of itself."}, "notes": ["Our DFT code projects the states on free atoms' orbitals, made orthogonal by Löwdin's method, and our own script averages over energy, so counts and shares are approximate.", "A shell's centre is the mean energy of the middle 80% of its filled states, over all its element's atoms, and its marks are the means around their 10% and 90% points. Its count includes its share of the bonds, so a formally empty shell has one too.", "Energies are from the valence-band top, and states are counted down to −12 eV, or −17 for V 3d and Cl 3p. A shell may have gaps between its marks, so its centre is a mean and needn't be a level. Weight in a distant band can pull a mark far out, and the centre too.", "The U lowers the filled states of the shell that it acts on and raises the empty ones, so these figures depend on its size.", "The shares of the highest filled and the lowest empty state are means over any states that are degenerate with them. Those within 0.3 eV can differ, since a flatter band nearby can outweigh that state.", "The rest of the states lies in shells that aren't named, such as most elements' outer s, or in no orbital, as between the atoms. Most metals' empty p shells aren't projected on, so their neighbours' counts and shares take in part of that weight.", "The remaining notes are on the crystal's structure and ground state.", "In our tests on five chlorides and bromides, the gap in r²SCAN with a U was up to 1.5 eV too narrow.", "r²SCAN+U+rVV10 can choose the wrong magnetic order, or give one to a crystal that really has none."], "caution": "The crystal's structure or ground state is in some doubt; see the notes after the results.", "structure": {"cell": {"a": 6.037, "b": 6.03, "c": 6.094, "alpha": 79.33, "beta": 71.84, "gamma": 61.99}, "sites": [["Mn", "1a", 0, 0, 0], ["V", "1a", 0.6577, 0.6572, 1.0011], ["Cl", "1a", 0.0487, 0.3389, 0.7745], ["Cl", "1a", 0.2632, 0.9735, 0.224], ["Cl", "1a", 0.4293, 0.6837, 0.7522], ["Cl", "1a", 0.5992, 0.3436, 0.2512], ["Cl", "1a", 0.7639, 0.9852, 0.7697], ["Cl", "1a", 0.9091, 0.6844, 0.2306]], "relaxed_in": "r²SCAN+U+rVV10 (U = 1.7 eV on Mn and 1 eV on V)", "starting_structure": "a guess, made by putting other elements into another crystal's structure, and relaxing or resizing it with learned potentials"}, "values": {"filled_shells": {"Mn 3d": {"electrons_per_atom": 5.1, "centre_eV": -4.02, "lower_mark_eV": -5.1, "upper_mark_eV": -1.7}, "V 3d": {"electrons_per_atom": 3.4, "centre_eV": -2.0, "lower_mark_eV": -5.4, "upper_mark_eV": -0.1}, "Cl 3p": {"electrons_per_atom": 5.4, "centre_eV": -2.7, "lower_mark_eV": -4.5, "upper_mark_eV": -1.2}}, "shares_within_0.3_eV_of_the_valence_band_top_percent": {"V 3d": 52, "Cl 3p": 41, "Mn 3d": 6, "the rest": 1}, "shares_within_0.3_eV_of_the_conduction_band_bottom_percent": {"Cl 3p": 57, "Mn 3d": 33, "V 3d": 8, "the rest": 2}, "shares_of_the_highest_filled_state_percent": {"Cl 3p": 51, "V 3d": 38, "Mn 3d": 10, "the rest": 1}, "shares_of_the_lowest_empty_state_percent": {"Cl 3p": 54, "Mn 3d": 34, "V 3d": 9, "the rest": 2}, "other_spins_edge_below_the_valence_band_top_eV": 1.04, "other_spins_edge_above_the_conduction_band_bottom_eV": 2.07, "top_and_bottom_have_opposite_spins": false}, "ground_state": {"method": "r²SCAN+U+rVV10", "program": "our DFT code", "energy_above_hull_meV_per_atom": 0, "magnetic_order": "ferromagnetic"}, "notes_on_the_results": {"notes": ["The remaining notes are on the crystal's structure and ground state.", "The electrons with a U may settle in several states, and this is the lowest that a search found in this cell."]}, "run_times": {"this_property": ["Our DFT code, r²SCAN+U+rVV10 single point with density of states (8 atoms, 180 k-points, 1,210-point k-mesh for the density of states, spin-polarised): 90 s on 16 vCPUs (AMD EPYC)."]}}